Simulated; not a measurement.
{"fragment": "BH3", "formula": "BH3", "covered_by": "Me-amd*, 4 in the cell, or 2.5 a nm²", "abbreviations": {"Me-amd": "N,N'-dimethylacetamidinate, C4H9N2"}, "face": "Ir(111)", "about": "Part of a network of reactions for the thermal atomic layer deposition of Ir on itself. The slab was cut from the crystal at rev-vdW-DF2's lattice (a = 3.859 Å), and is 11.1 Å thick, with its lowest 67% of atoms held. In rev-vdW-DF2's tests of this slab with Cl, CO and an adatom, a finer k-mesh than the energies' moved an energy of adsorption by up to 0.02 eV (1.0%), a wider cell (where the site was the same) by 0.05 eV (2.3%), and more held layers by 0.06 eV (2.9%), where the percentages are of those energies' mean size.", "method": "Plane-wave PAW DFT in our DFT code. rev-vdW-DF2 made the structures and vibrations, from starts that learned potentials proposed, and r²SCAN+rVV10, optB88-vdW and RPBE are single points on those structures. optB88-vdW is close kin to rev-vdW-DF2, so their agreement shows little. RPBE has no dispersion, so it binds large fragments too weakly, to the slab and to each other. A star marks what is adsorbed. Energies are electronic, with no zero-point energy unless they say so. PET-MAD ran with D3 dispersion. The slab is Ir150, with its lowest 100 atoms held, in a cell of 1.61 nm² by 30 Å, with a dipole correction. Its k-mesh is 2×2 shifted for structures and 3×3 shifted for energies, which are extrapolated from a Gaussian smearing of 0.2 eV. Each energy had a search for lower electronic states. rev-vdW-DF2's also tested for a magnet, and the other methods have spin only where it found one. In a bond or a structure the slab's atoms are marked (s) and the layer's (l), and z is from the slab's highest atom under the layer alone. Atoms count as bonded within 1.22 times the sum of their covalent radii plus 0.1 Å, and hollows of different stacking aren't told apart. Wavenumbers are with the slab held still, so by the reduced mass the stretch of a bond to one of its atoms is too low, by up to about half where that atom is much the lighter. The layer is held still too, so the stretch of a heavy atom's bond to one of its light atoms can be several times too low. The layer's copies are spectators, and whatever the equation names is added to them. Every structure has that same count, which stay whole on the slab but are arranged anew, and its energy is taken against the layer alone, as its own search arranged it, which needn't be the lowest way. What is added can squeeze the spectators into the rest of a small cell, which can cost more than on a wide face at this coverage. Only a metal atom that is added, bare or in a complex, may bond to spectators, and not if one of its ligands is their like. Any other bond to one counts as another species, and so as another step. Whether such a layer would form, or last at a process's temperature, isn't tested here.", "the_layer_alone_in_rev-vdW-DF2": {"copies_by_their_bonds": {"N to 1 Ir (×2)": 4}}, "known_errors": ["Against 9 binding energies of H, O and small molecules on Ru, Rh and Ir, derived from measurements, the mean absolute error was 0.33 eV (29% of the mean size) in rev-vdW-DF2, 0.49 (43%) in r²SCAN+rVV10, 0.33 (29%) in optB88-vdW and 0.29 (25%) in RPBE. In rev-vdW-DF2, all of them were too strong. RPBE's error is mostly that of NH₃ and two alkanes, which it binds too weakly or not at all. In rev-vdW-DF2, 7 differences between them of over 0.2 eV (0.61 on average) were 25% off, and 100% had the right sign. So rev-vdW-DF2 missed our pass mark (0.2 eV and 25%, with differences under 50% off and 85% right in sign). Trends between faces are barely tested. No measured case had a halogen, a precursor or a large ligand, or was on Mo or a compound.", "That check is of clean faces. Among spectators only two values were checked, water's binding among O on Ru and CO's barrier to burning among O on Rh (with 0.44 of a layer, against the measured 0.5), and the mean absolute error was 0.18 eV (20% of the mean size) in rev-vdW-DF2, 0.33 (37%) in r²SCAN+rVV10, 0.18 (21%) in optB88-vdW and 0.27 (30%) in RPBE. These are too few for a pass.", "A lower arrangement may exist. A fragment that is no step's reactant has seldom had such a start.", "Of 161 random states and tops on covered faces, a search twice as long from another seed found one lower by over 0.1 eV for 29 (18%), by 1.12 eV at most, and only a higher one for 25. It found one for 1 of the 2 that had none.", "In 14 random cases with no spin in the narrower cells, VASP's r²SCAN+rVV10 gave the saddles' heights over their two ends within 0.008 eV of this program's on average (1.0% of their mean size), and 0.04 eV at worst."], "search": "The learned potential PET-MAD relaxed 73 starts, and then 32 changes to the lowest. Some were set aside, as it broke up (17 starts); it bonded to a spectator (1 start). Another learned potential relaxed the lowest again. DFT relaxed 4 of the proposed structures.", "reaction": "BH3(g) → BH3*", "its_energy_eV": {"covered": {"rev-vdW-DF2": -2.63, "r²SCAN+rVV10": -2.99, "optB88-vdW": -2.37, "RPBE": -2.03, "range": "0.96 eV, 38% of their mean size (0.62 eV without RPBE)", "signs": "agree"}, "clean": {"rev-vdW-DF2": -2.78, "r²SCAN+rVV10": -3.21, "optB88-vdW": -2.49, "RPBE": -2.15}}, "rise_from_the_clean_face_eV": {"rev-vdW-DF2": 0.16, "r²SCAN+rVV10": 0.22, "optB88-vdW": 0.12, "RPBE": 0.12, "range": "0.10 eV, 65% of their mean size (0.10 eV without RPBE)", "signs": "agree"}, "in_rev-vdW-DF2": {"bonded": "B to 3 Ir; H to 1 Ir (×3)", "bonded_on_the_clean_face": "B to 3 Ir; H to 1 Ir (×3)", "bonds_to_the_slab_Å": {"B1–Ir(s)": [2.14, 2.15, 2.15], "H2–Ir(s)": [1.86], "H3–Ir(s)": [1.86], "H4–Ir(s)": [1.83]}, "own_bonds_Å": {"B1–H2": 1.32, "B1–H3": 1.32, "B1–H4": 1.33}, "bader_charge_e": -0.1, "bader_charges_e": {"B1": 1.02, "H2": -0.37, "H3": -0.38, "H4": -0.36}, "work_function_eV": {"the_layer_alone": 3.1, "with_it": 3.04}, "wavenumbers_cm-1": "404 415 459 466 559 629 828 849 1128 1790 1847 1869", "to_the_nearest_spectators_Å": ["H4–H(l) 2.33", "H3–H(l) 2.58", "B1–N(l) 3.36"], "structure_Å": "B1 0.00 0.00 1.35; H2 1.08 -0.63 1.76; H3 -1.09 -0.61 1.77; H4 0.02 1.27 1.74; Ir(s) -1.41 -0.81 -0.05; Ir(s) 1.38 -0.83 -0.06; Ir(s) 0.00 1.63 -0.06; H(l) -1.31 2.38 3.30; H(l) -3.00 -2.28 2.23; N(l) 2.94 1.48 2.04"}, "notes": ["Some of the clean face's values are from a cell of another width."], "run_times": ["a search for a fragment's layers with the learned potential PET-MAD (270 atoms): 10,262 s on 16 vCPUs (AMD EPYC).", "anneals by molecular dynamics, and relaxations with a learned potential, and not DFT (210 atoms): 48 s on one shared H100.", "relaxations with a learned potential, and not DFT, 2 runs (210 to 214 atoms): 1 to 2 s each on one shared H100.", "rev-vdW-DF2 relaxation of a slab in our DFT code, 8 runs (210 to 214 atoms): 426 to 969 s each on 16 vCPUs (AMD EPYC, Intel Xeon).", "rev-vdW-DF2 single point on a slab in our DFT code, with a search for lower electronic states, 2 runs (210 to 214 atoms): 1,086 to 1,472 s each on 32 vCPUs (Intel Xeon).", "a search for a fragment's poses with the learned potential PET-MAD (154 atoms): 449 s on 16 vCPUs (Intel Xeon).", "a search for a fragment's poses among spectators with the learned potential PET-MAD (214 atoms): 981 s on 16 vCPUs (AMD EPYC).", "r²SCAN+rVV10 single point on a slab in our DFT code, with a search for lower electronic states, 2 runs (210 to 214 atoms): 542 to 612 s each on 32 vCPUs (AMD EPYC, Intel Xeon).", "optB88-vdW single point on a slab in our DFT code, with a search for lower electronic states, 2 runs (210 to 214 atoms): 120 to 194 s each on 32 vCPUs (AMD EPYC, Intel Xeon).", "RPBE single point on a slab in our DFT code, with a search for lower electronic states, 2 runs (210 to 214 atoms): 217 to 244 s each on 32 vCPUs (Intel Xeon).", "rev-vdW-DF2 single point on a slab in our DFT code, with a search for lower electronic states (210 atoms): 254 s on 16 vCPUs (Intel Xeon).", "rev-vdW-DF2 force constants of an adsorbate by finite differences in our DFT code (214 atoms): 1,695 s on 16 vCPUs (Intel Xeon)."]}